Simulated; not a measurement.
{"formula": "V6O5F19", "space_group": "P1", "property": "refractive index and optical absorption", "method": {"name": "r²SCAN+U+rVV10 by independent particles, moved to HSE06's gap, without excitons, local fields, phonons or spin–orbit coupling", "program": "dft", "known_error": "We have no test on magnets, and in our tests on 54 other crystals with direct gaps over 1.2 eV, it missed the refractive index measured below the gap by 3% on average."}, "notes": ["The onsets share the error of HSE06's gap. In our tests on seven magnetic oxides of Ti or V, HSE06's gap was 0.9 to 2.2 eV wider than the measured one.", "The remaining notes are on the crystal's structure and ground state.", "In our tests on five chlorides and bromides, the gap in r²SCAN with a U was up to 1.5 eV too narrow. We have tested no fluoride, whose gap may be several eV too narrow.", "r²SCAN+U+rVV10 can choose the wrong magnetic order, or give one to a crystal that really has none.", "A U can give moments to a compound with one d electron that really has none, as it does the metal SrVO₃, and VO₂, whose ions really pair."], "caution": "Some of these results are doubtful; see the notes after them.", "structure": {"cell": {"a": 5.505, "b": 5.507, "c": 12.138, "alpha": 76.91, "beta": 89.42, "gamma": 87.35}, "sites": [["V", "1a", 0, 0, 0], ["V", "1a", -0.0109, 0.5646, 0.6659], ["V", "1a", 0.4604, 0.0357, 0.6658], ["V", "1a", 0.458, 0.7139, 0.3335], ["V", "1a", 0.5542, 0.5077, 0.9999], ["V", "1a", 0.9579, 0.2144, 0.3334], ["O", "1a", 0.2624, 0.835, 0.6657], ["O", "1a", 0.2658, 0.5132, 0.3334], ["O", "1a", 0.7529, 0.7093, 0.9997], ["O", "1a", 0.764, 0.0153, 0.3332], ["O", "1a", 0.789, 0.2107, 1.0005], ["F", "1a", 0.0141, 0.9879, 0.8581], ["F", "1a", 0.0253, 0.3268, 0.191], ["F", "1a", 0.0226, 0.6704, 0.5212], ["F", "1a", 0.2524, 0.318, 0.6646], ["F", "1a", 0.251, 0.9956, 0.3352], ["F", "1a", 0.2731, 0.6791, -0.0008], ["F", "1a", 0.2622, 0.1664, 0], ["F", "1a", 0.5229, 0.4927, 0.8591], ["F", "1a", 0.519, 0.1609, 0.5239], ["F", "1a", 0.5183, 0.8332, 0.1909], ["F", "1a", 0.5144, 0.0222, 0.8077], ["F", "1a", 0.5213, 0.3542, 0.1409], ["F", "1a", 0.5241, 0.6855, 0.476], ["F", "1a", 0.7643, 0.3413, 0.6663], ["F", "1a", 0.7526, 0.4992, 0.3315], ["F", "1a", 0.7456, 0.8288, 0.6673], ["F", "1a", 1.0159, 0.8438, 0.1416], ["F", "1a", 1.027, 0.5218, 0.8105], ["F", "1a", 1.0194, 0.1904, 0.476]], "relaxed_in": "r²SCAN+U+rVV10 (U = 1 eV on V)", "starting_structure": "a calculated one from the Materials Project"}, "values": {"refractive_index_at_long_wavelengths": 1.82, "electronic_permittivity": 3.32, "refractive_index_at_589_nm": 1.86, "refractive_index_at_589_nm_by_polarisation": {"at 46° from b": 1.74, "perpendicular to the ab plane": 1.89, "at 43° from a": 1.95}, "birefringence_at_long_wavelengths": 0.201, "birefringence_at_589_nm": 0.216, "abbe_number": 29, "onset_of_direct_absorption_at_1_per_μm_eV": 4.08, "onset_above_band_gap_eV": 0.56, "onset_of_direct_absorption_at_10_per_μm_eV": 4.13, "direct_absorption_at_589_nm_per_μm": 0, "efficiency_of_an_ideal_solar_cell_0.5_μm_thick_by_direct_absorption_percent": 0.1}, "ground_state": {"method": "r²SCAN+U+rVV10", "program": "dft", "energy_above_hull_meV_per_atom": 19, "magnetic_order": "antiferromagnetic"}, "notes_on_the_results": {"notes": ["Every transition is moved up by 1.77 eV, which makes the least direct gap 3.53 eV, as in HSE06. That is also its band gap.", "The transition across r²SCAN+U+rVV10's least direct gap is forbidden or nearly so: its Kane energy 2|p|²/m is under 0.01 eV. The first transition at that point whose mean Kane energy is 1 eV or more lies 2.57 eV higher.", "Direct absorption that is under 1 per μm, but can still matter in a thick piece, begins at the least direct gap of 3.53 eV.", "Some polarisation reaches 1 per μm at 4.08 eV, but from 4.37 to 4.74 eV none does, and only at 5.50 eV do they all. The first polarisation lies at 27° from a and the last at 32° from a, 59° apart. In between, the strongest absorption falls back to 0.00 per μm, at 4.54 eV.", "Up to 11 eV, the mean ε₂, smoothed by 0.1 eV, has peaks of 0.61 at 4.2 eV, 7.7 at 6.9 eV and 3.7 at 10.5 eV.", "The shift exceeds the gap that it corrects, so the strength of the absorption near the edge is uncertain. Where that absorption is strong, the index is uncertain too, even at long wavelengths. In a magnet one shift for all transitions is crude, and those within an ion's own shell, which colour many such crystals, are missing. Local fields would lower the index and the absorption most for light polarised perpendicular to its layers. In our tests on four layered semiconductors, that index less the one within the layers was 0.2 to 0.6 too high, so a large birefringence may be half the real one, and a small one many times too small or of the wrong sign.", "A weaker band lies below the main absorption, and the onset at 1 per μm may be either's.", "The remaining notes are on the crystal's structure and ground state.", "The crystal's relaxation moved far from the starting structure."]}, "run_times": {"this_property": ["HSE06 single point with band energies (60 atoms, 12 k-points, bands at 7 k-points, spin-polarised): 2.0 min on 32 vCPUs (AMD EPYC).", "r²SCAN+U+rVV10 single point with independent-particle optics (60 atoms, 75 k-points, 463 bands, k·p interpolation between the k-points, spin-polarised): 21 min on 16 vCPUs (Intel Xeon).", "r²SCAN+U+rVV10 single point with independent-particle optics (60 atoms, 75 k-points, 1 k-point for the optics, 141 empty bands, spin-polarised): 18 min on 16 vCPUs (Intel Xeon).", "Together these used 12 vCPU-hours."]}}